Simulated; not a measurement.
{"formula": "Bi3InS6", "space_group": "Cmc2_1", "property": "Seebeck coefficient against doping and temperature", "of": {"carriers": "holes"}, "method": {"name": "Boltzmann equation at a constant relaxation time, on HSE06's bands with spin–orbit coupling, as our own script fitted them to its levels and r²SCAN's", "program": "The DFT code and BoltzTraP2 26.3.1", "known_error": "In our only tests with gaps over 1 eV in r²SCAN, on three oxides and TiCoSb, whose gaps reach 2.2 eV, it fell short of all 14 measured coefficients, typically by a third. Our checks add no k-points between the lines that a note describes, so a value can occasionally be off by several times what they show, above all where many bands cross near an edge, as in a supercell."}, "notes": ["Each mass is that of one parabolic band with as many holes and the same conductivity or Seebeck coefficient.", "The values without an axis are for grains of all orientations side by side.", "While one sign of carrier conducts, the coefficient depends on how the relaxation time changes with energy, and not on its length. The second set of values has scattering in proportion to the density of states, which in doped crystals missed measurements by more, nearly always falling short, and sometimes had the wrong sign.", "Doping only moves the Fermi level in the static crystal's bands, which is crude at 10²¹ per cm³. Phonon drag and polarons are left out, and whether the crystal can be so doped or so heated isn't calculated.", "The remaining notes are on the crystal's structure and ground state.", "Without spin–orbit coupling, the gap in r²SCAN+rVV10 of a compound of Pb, Bi or Po can be far wider than the real one, as it is in PbTe and Bi₂Te₃.", "With spin–orbit coupling a gap in r²SCAN+rVV10 is usually too narrow, so it needn't be nearer the real one than the gap without."], "caution": "Some of these results are doubtful; see the notes after them.", "values": {"net_doping_per_cm3": [1e+18, 1e+19, 1e+20, 1e+21], "seebeck_coefficient_microvolt_per_K": {"300 K": [707, 509, 310, 113], "600 K": [760, 561, 363, 164], "900 K": [781, 594, 395, 197]}, "seebeck_coefficient_with_scattering_by_density_of_states_microvolt_per_K": {"300 K": [685, 487, 291, 106], "600 K": [747, 548, 350, 153], "900 K": [730, 580, 383, 185]}, "seebeck_coefficient_by_axis_microvolt_per_K": {"a": {"300 K": [712, 514, 315, 116], "600 K": [760, 561, 363, 163], "900 K": [783, 590, 392, 192]}, "b": {"300 K": [688, 490, 292, 105], "600 K": [760, 562, 364, 173], "900 K": [782, 609, 411, 218]}, "c": {"300 K": [705, 506, 308, 109], "600 K": [759, 560, 362, 165], "900 K": [776, 595, 397, 200]}}, "conductivity_over_relaxation_time_1e18_per_ohm_m_s": {"300 K": [0.018, 0.18, 1.8, 16], "600 K": [0.014, 0.14, 1.4, 13], "900 K": [0.012, 0.12, 1.2, 11]}, "conductivity_over_relaxation_time_by_axis_1e18_per_ohm_m_s": {"a": {"300 K": [0.032, 0.32, 3.2, 30], "600 K": [0.026, 0.26, 2.6, 24], "900 K": [0.022, 0.21, 2.1, 20]}, "b": {"300 K": [0.0068, 0.068, 0.66, 5.3], "600 K": [0.005, 0.05, 0.49, 4.4], "900 K": [0.0043, 0.043, 0.42, 4.0]}, "c": {"300 K": [0.015, 0.15, 1.5, 13], "600 K": [0.012, 0.12, 1.2, 11], "900 K": [0.0099, 0.098, 0.97, 9.0]}}, "undoped_seebeck_coefficient_microvolt_per_K": {"900 K": -138}, "undoped_seebeck_coefficient_with_scattering_by_density_of_states_microvolt_per_K": {"900 K": -648}, "undoped_seebeck_coefficient_by_axis_microvolt_per_K": {"a": {"900 K": 221}, "b": {"900 K": -461}, "c": {"900 K": -349}}, "undoped_conductivity_over_relaxation_time_1e18_per_ohm_m_s": {"900 K": 0.0018}, "undoped_conductivity_over_relaxation_time_by_axis_1e18_per_ohm_m_s": {"a": {"900 K": 0.0022}, "b": {"900 K": 0.0012}, "c": {"900 K": 0.002}}, "undoped_carriers_of_each_sign_per_cm3": {"900 K": 6.2e+16}, "fermi_level_below_the_valence_band_top_eV": {"300 K": [-0.15, -0.09, -0.03, 0.05], "600 K": [-0.36, -0.24, -0.12, 0.02], "900 K": [-0.58, -0.4, -0.22, -0.02]}, "conductivity_mass_in_electron_masses": {"300 K": [1.6, 1.6, 1.6, 1.8], "600 K": [2.0, 2.0, 2.0, 2.2], "900 K": [2.4, 2.4, 2.4, 2.6]}, "seebeck_mass_in_electron_masses": {"300 K": [5.2, 5.2, 5.1, 4.2], "600 K": [3.9, 3.9, 3.9, 3.5], "900 K": [3.4, 3.4, 3.3, 3.1]}, "highest_power_factor_over_relaxation_time_1e10_W_per_m_K2_s": {"300 K": 25, "600 K": 36, "900 K": 42}, "doping_at_that_power_factor_per_cm3": {"300 K": 4e+20, "600 K": 8e+20, "900 K": 1e+21}, "seebeck_coefficient_at_that_power_factor_microvolt_per_K": {"300 K": 182, "600 K": 187, "900 K": 197}, "gap_of_these_bands_eV": 1.46}, "structure": {"cell": {"a": 11.064, "b": 13.673, "c": 6.662}, "sites": [["Bi", "4a", 0, 0.0997, 0], ["Bi", "8b", 0.1879, 0.3968, 0.0693], ["In", "4a", 0, 0.3024, 0.6058], ["S", "4a", 0, 0.2775, 0.2459], ["S", "4a", 0, 0.4632, 0.7747], ["S", "8b", 0.1617, 0.03, 0.2828], ["S", "8b", 0.1707, 0.2299, 0.7981]], "relaxed_in": "r²SCAN+rVV10", "starting_structure": "a calculated one from the Alexandria database"}, "ground_state": {"method": "r²SCAN+rVV10", "program": "dft", "energy_above_hull_meV_per_atom": 61, "magnetic_order": "none"}, "notes_on_the_results": {"notes": ["The bands are r²SCAN's, corrected by a fit to HSE06's own levels at 35 k-points. Near the edges the fit misses a point that is left out of it by about 4 meV, on average.", "The bands have a gap of 1.46 eV, against a gap of 1.18 eV in r²SCAN with spin–orbit coupling.", "Within 0.3 eV of their top, the valence bands have maxima at the zone-boundary point k = (0.5, 0.5, 0.5) (2 valleys, in one spin–orbit branch), at a point near k = (0, 0.42, 0) (2 valleys, in one spin–orbit branch), at the zone-boundary point k = (0.5, 0.5, 0.5) (one valley, in one spin–orbit branch, 0.01 eV lower), at the zone-boundary point k = (0.5, 0.5, 0.5) (one valley, 0.03 eV lower) and further off at other points. Here k is in the reciprocal axes of the conventional cell. Valleys with a barrier of under 15 meV between them count as one. Where the coupling parts the spins, a valley that is named for a point may lie beside it. Where two bands cross, the interpolation can make the crossing look like a valley.", "The sums count the calculated bands' states within 1.2 eV of the band edges, with BoltzTraP2's limit on the Fermi function's argument (fd._FD_XMAX) set to 60. For the second set, our script finds the mean squared velocity at each energy in bins of 0.005 meV, on up to eight randomly shifted k-meshes.", "BoltzTraP2 interpolated the bands from 3,569 k-points that symmetry leaves distinct, and misses further points near the edges by about 1 meV. The crystal's lattice planes lie up to 8.6 Å apart, so each k-point near a band edge was put on a line of 16 across the zone, at right angles to those planes. As a check, the sums were repeated with lines of half as many, with other random shifts. That changes the given tables of Seebeck coefficients and conductivities by 1% or less, with a coefficient's size taken as at least 86 μV/K and at most 500.", "The undoped crystal's own electrons and holes change the coefficient by 10 μV/K or more up to 10¹⁸ per cm³ at 900 K, and the second set's often at heavier doping and lower temperature too. Those values hang on the gap, and on giving electrons and holes the same relaxation time.", "The undoped values hang on the gap, and the coefficient above all on the assumption that electrons and holes have the same relaxation time. At 900 K they hold only for a perfect crystal, since a real one's defects can outnumber so few carriers. At 300 and 600 K so few carriers cross the gap that they aren't given.", "The highest power factor is sought among the dopings of 10¹⁷ to 10²¹ per cm³ that give the coefficient the carriers' own sign, and leave the Fermi level within 0.5 eV of the gap. At 900 K it is still rising at one of those limits."]}, "run_times": {"this_property": ["r²SCAN single point, 2 runs (20 atoms): 11 s (16 k-points) and 32 s (90 k-points) on 4 vCPUs (AMD EPYC).", "r²SCAN single point with band energies, 2 runs (20 atoms, 16 k-points, bands at 50 k-points): 15 to 20 s each on 16 vCPUs (AMD EPYC).", "r²SCAN+SOC single point with band energies, 9 runs (20 atoms, 16 k-points): from 26 s (bands at 5 k-points) to 2.6 min (bands at 74 k-points) on 16 vCPUs, summing to 12 min.", "Gaussian-process model of a hybrid's correction to the bands, 3 runs: 3 to 4 s each on 4 vCPUs, summing to 10 s.", "HSE06+SOC single point with band energies, 3 runs (20 atoms, 8 k-points, light settings): from 2.0 min to 5.3 min (both of those: bands at 9 k-points) on 32 vCPUs, summing to 10 min.", "r²SCAN+SOC single point with band energies, 40 runs (20 atoms, 16 k-points): from 95 s to 9.6 min (both of those: bands at 80 k-points) on 16 vCPUs (Intel Xeon), summing to 2.8 h.", "BoltzTraP2, band interpolation and Boltzmann transport, 2 runs (20 atoms, 34 bands): 46 s (1,661 irreducible k-points) and 2.8 min (3,569 irreducible k-points) on 4 vCPUs (AMD EPYC).", "BoltzTraP2, band interpolation and search for valleys (20 atoms, 34 bands, 365 irreducible k-points): 5 s on 4 vCPUs (AMD EPYC).", "Together these used 53 vCPU-hours."]}}